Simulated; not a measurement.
{"material": "amorphous SiO₂/largely crystalline HfO₂ with an oxide layer of 50% Gd and 50% Sc, at 3.6×10¹⁴ cations/cm²", "family": "thinner and thicker dipole layers between amorphous silica and largely crystalline hafnia", "design": {"dopant": "Gd", "codopant": "Sc", "share": 50, "cations": 4}, "added_cations_1e14_per_cm2": {"Gd": 1.81, "Sc": 1.81}, "method": "Learned potentials made this structure. NEP89 quenched the two films, and PET-MAD relaxed them, and then, with every mass set to 25 u, melted the middle of the stack at 5000 K, held it at 3200 K for 4.5 ps, cooled it to 1400 K in 9 ps and then to 100 K, and relaxed it. r²SCAN in VASP at 420 eV (PAW, Γ point, dipole correction) then relaxed it for up to 12 steps, towards 0.12 eV/Å. Atoms tagged 0 stayed where the potentials put them, and those tagged 2 moved as one body. A threshold shift is the vacuum step of a blank, which is the same stack with a layer of HfO₂, less this stack's. The learned potential is poor for open 4f shells, so it melted Y in place of Gd, and only the DFT relaxation tells the two apart. There Gd is trivalent, with its 4f electrons held in the core, so their levels are left out of the gap. Our DFT code has no PAW file of Eu, Gd or Yb with 4f in the core, so VASP calculated these cells. The undoped ones are our DFT code's. The blank's layer has as many cations as this one. What HSE06 adds to the blank is taken from a blank with eight. No cell was tested for whether bonds still join the silica to the hafnia.", "check_against_measurements": "At this dose the method failed its check. With La, Al and Y, mean shifts from the blank were 0.165 V off, where predicting no shift gives 0.166, though the three came out in the measured order. From the stack with no layer, which wasn't the check's zero, they were 0.05 V off. The measured values were interpolated or scaled from other doses, and the other elements and quantities are unchecked at this one. Measured with Gd alone, in other stacks: about −0.35 V from a cap of unknown dose, though +0.11 V without the gate's silicon overlayer (Caraveo-Frescas et al., Applied Physics Letters, 2012). Measured with Sc alone, in other stacks: −0.05 V for a whole film of its oxide, with fixed charge taken out (Adachi et al., ECS Transactions 11(4), 157, 2007).", "limits": "There is no silicon channel, gate metal or fixed charge, and the layer was put at the interface by hand. The potentials have no explicit long-range electrostatics. PET-MAD's energies favour large dipoles more than r²SCAN's do, so it probably exaggerates differences between layers. The slab's free faces can set its gap. The melt's height is fixed by an assumed volume for each oxide, which the added thickness mostly repeats.", "note": "This is one small glass. Its step scatters from glass to glass by 0.6 to 1.2 V, depending on the layer, so only the mean of many is a prediction. A state's shares are of its weight inside VASP's PAW spheres, and another division would give other shares.", "zero_of_the_shifts": "The blank only adds HfO₂ to HfO₂, which should shift nothing, yet its vacuum step lies 0.21 ± 0.05 V from that of the stack with no layer, for an unknown cause. So the zero of these shifts is unsure by about that much, and those from the blank were mostly more negative than the measured ones. This layer's mean shift is negative from the blank and positive from the stack with no layer, so the calculation doesn't show which way it moves a threshold.", "threshold_shift_of_all_cells_V": {"mean": -0.132, "standard_error": 0.083, "cells": 128, "mean_from_the_stack_with_no_layer": 0.081}, "r2SCAN": {"vacuum_step_hafnia_less_silica_eV": -2.292, "slab_gap_eV": 3.827, "highest_filled_state_shares": {"Si": 0.01, "O": 0.97, "Hf": 0.0, "Sc": 0.02, "Gd": 0.0}, "lowest_empty_state_shares": {"Si": 0.0, "O": 0.17, "Hf": 0.7, "Sc": 0.01, "Gd": 0.12}, "threshold_shift_V": 0.429, "largest_force_left_eV_per_angstrom": 0.224, "dopants": {"Gd": {"effective_coordination_number": 4.86, "oxygen_bond_angstrom": 2.289, "share_of_its_oxygens_on_Si": 0.18, "share_of_its_oxygens_on_Hf": 0.82}, "Sc": {"effective_coordination_number": 4.78, "oxygen_bond_angstrom": 2.068, "share_of_its_oxygens_on_Si": 0.91, "share_of_its_oxygens_on_Hf": 0.45}}, "Si_O_Si_bridges": 43, "oxygens_on_one_Si": 11, "O_O_bonds": 0}, "structure_from_the_learned_potentials": {"cell_angstrom": [10.5, 10.5, 28.0], "elements": "Si O Si O O O O O O Si O O O O Si Si O Si O Si O O O O Si O Si Si O O Si O O Si Si Si O O O Si O Si O O O Si Si Si Si O O O O O O O O O O O Si Si O O Si O O Si O O O O Hf O O O O O O O O O O O Hf Hf Hf O Hf O O O O O Hf Hf O O Hf O Hf O O O Hf O O O O Hf Hf O O Hf O O O O Hf Hf O O Hf Hf O O Hf O O Hf O O O Hf Hf O O O Hf O Hf O Hf O Sc Gd Sc O O O O O O Gd", "tags": "1110101011001010111000011000011000001001101011011110011011100010000111001111212221121112122211122121222212112221222121112112111221111221122122221111111111", "positions_angstrom": [[5.218, 8.894, 11.457], [10.095, 1.454, 10.462], [2.772, 9.892, 11.161], [9.895, 1.526, 6.268], [3.147, 4.636, 12.114], [2.95, 8.216, 5.545], [4.206, 7.653, 11.628], [3.954, 6.67, 8.97], [8.164, 1.521, 12.14], [8.024, 2.717, 13.193], [7.539, 0.433, 5.499], [5.524, 9.154, 5.47], [7.008, 7.867, 14.906], [8.316, 4.594, 7.911], [6.339, 7.413, 13.52], [4.426, 3.384, 8.793], [10.137, 0.774, 16.458], [7.288, 4.206, 9.117], [1.013, 2.066, 14.506], [0.412, 2.685, 6.81], [1.203, 8.597, 7.457], [1.874, 0.763, 8.435], [1.94, 2.366, 6.394], [7.294, 5.271, 10.344], [8.186, 5.456, 11.694], [10.326, 4.081, 6.245], [7.068, 9.426, 5.94], [8.041, 10.284, 8.54], [0.317, 2.795, 8.439], [5.6, 8.684, 9.892], [10.153, 1.239, 14.875], [9.375, 7.399, 7.491], [2.1, 6.208, 7.04], [9.219, 7.242, 5.873], [4.06, 9.236, 6.2], [2.875, 1.327, 7.245], [10.288, 0.032, 13.76], [3.12, 4.274, 8.465], [8.546, 5.795, 5.548], [8.46, 1.539, 10.56], [6.339, 8.762, 12.588], [1.636, 7.568, 6.267], [1.229, 7.207, 11.977], [5.764, 4.244, 8.44], [7.748, 2.843, 9.907], [3.102, 3.174, 11.475], [8.265, 1.59, 6.376], [4.185, 8.247, 9.183], [0.445, 6.768, 10.63], [4.324, 2.974, 10.383], [7.824, 0.086, 10.1], [0.289, 7.352, 5.34], [3.415, 0.221, 6.201], [9.603, 6.017, 11.151], [2.847, 8.891, 9.893], [9.588, 9.929, 8.204], [8.56, 4.084, 12.509], [2.999, 2.134, 12.769], [6.528, 2.871, 13.738], [7.849, 1.303, 7.955], [10.303, 8.498, 8.254], [2.657, 5.803, 8.514], [1.448, 5.964, 9.622], [7.112, 9.356, 7.572], [8.732, 4.411, 6.367], [4.313, 8.902, 7.751], [8.168, 8.371, 5.339], [1.041, 1.765, 9.573], [1.682, 2.921, 10.654], [10.439, 8.082, 9.807], [4.19, 2.051, 7.891], [7.878, 3.098, 5.874], [5.966, 1.959, 18.442], [2.616, 0.779, 16.704], [4.296, 3.169, 18.956], [0.795, 5.942, 19.057], [0.77, 4.274, 22.66], [2.612, 3.331, 17.128], [4.271, 4.274, 22.66], [0.771, 9.523, 22.661], [9.523, 1.865, 20.651], [4.367, 0.64, 18.966], [2.318, 7.354, 14.32], [7.771, 9.522, 22.66], [9.669, 7.199, 18.558], [2.358, 7.07, 18.555], [4.218, 4.628, 17.511], [4.272, 9.523, 22.66], [8.391, 4.439, 17.613], [6.022, 9.84, 20.841], [6.02, 1.867, 20.651], [9.522, 9.84, 20.84], [7.888, 5.915, 18.996], [0.59, 8.825, 15.693], [0.692, 8.451, 13.745], [2.52, 8.372, 22.231], [4.268, 7.083, 22.598], [5.302, 6.552, 16.789], [9.522, 3.123, 22.233], [2.707, 5.979, 16.848], [4.272, 5.708, 21.13], [7.774, 4.273, 22.661], [7.774, 7.081, 22.601], [4.273, 1.833, 22.607], [8.562, 6.857, 15.534], [2.521, 4.592, 20.842], [6.256, 4.076, 17.78], [9.702, 7.188, 14.023], [9.522, 4.587, 20.838], [6.022, 3.122, 22.234], [9.522, 8.372, 22.232], [7.67, 0.736, 19.016], [0.772, 7.081, 22.604], [4.273, 0.461, 21.135], [2.516, 7.118, 20.647], [8.201, 8.022, 17.414], [0.772, 1.832, 22.606], [8.903, 2.239, 14.51], [3.745, 7.257, 15.734], [1.3, 9.868, 17.122], [2.523, 1.87, 20.652], [4.17, 6.111, 19.039], [9.416, 1.547, 18.309], [2.522, 3.124, 22.235], [0.852, 0.757, 18.837], [9.904, 3.395, 18.318], [2.776, 1.858, 18.496], [6.023, 4.59, 20.842], [6.022, 7.116, 20.649], [6.391, 3.295, 15.645], [7.846, 2.432, 17.128], [0.751, 8.476, 18.532], [5.297, 1.803, 16.513], [7.773, 0.458, 21.133], [0.771, 5.71, 21.131], [9.71, 5.938, 17.009], [4.59, 4.136, 15.509], [7.772, 1.831, 22.603], [0.773, 0.46, 21.134], [3.061, 8.546, 17.192], [7.774, 5.707, 21.131], [9.525, 7.115, 20.649], [6.022, 8.373, 22.23], [2.523, 9.844, 20.843], [1.143, 1.199, 12.522], [6.265, 7.41, 18.411], [3.117, 6.48, 12.63], [1.994, 9.708, 12.611], [4.862, 6.86, 13.98], [4.321, 10.256, 11.559], [1.797, 0.589, 10.714], [7.767, 4.936, 15.69], [7.268, 6.317, 12.734], [3.125, 2.382, 15.203]]}, "structure_after_r2SCAN": {"cell_angstrom": [10.5, 10.5, 28.0], "elements": "Si O Si O O O O O O Si O O O O Si Si O Si O Si O O O O Si O Si Si O O Si O O Si Si Si O O O Si O Si O O O Si Si Si Si O O O O O O O O O O O Si Si O O Si O O Si O O O O Hf O O O O O O O O O O O Hf Hf Hf O Hf O O O O O Hf Hf O O Hf O Hf O O O Hf O O O O Hf Hf O O Hf O O O O Hf Hf O O Hf Hf O O Hf O O Hf O O O Hf Hf O O O Hf O Hf O Hf O Sc Gd Sc O O O O O O Gd", "tags": "1110101011001010111000011000011000001001101011011110011011100010000111001111212221121112122211122121222212112221222121112112111221111221122122221111111111", "positions_angstrom": [[5.341, 8.889, 11.435], [10.145, 1.419, 10.461], [2.884, 9.937, 11.173], [9.895, 1.526, 6.268], [3.194, 4.665, 12.138], [2.95, 8.216, 5.545], [4.372, 7.617, 11.623], [3.954, 6.67, 8.97], [8.237, 1.54, 12.147], [8.118, 2.712, 13.22], [7.539, 0.433, 5.499], [5.524, 9.154, 5.47], [7.155, 7.938, 14.914], [8.316, 4.594, 7.911], [6.486, 7.47, 13.526], [4.426, 3.384, 8.793], [10.304, 0.855, 16.521], [7.3, 4.202, 9.122], [1.175, 2.079, 14.568], [0.412, 2.685, 6.81], [1.203, 8.597, 7.457], [1.874, 0.763, 8.435], [1.94, 2.366, 6.394], [7.354, 5.255, 10.368], [8.265, 5.455, 11.704], [10.326, 4.081, 6.245], [7.068, 9.426, 5.94], [8.041, 10.284, 8.54], [0.317, 2.795, 8.439], [5.666, 8.686, 9.857], [10.297, 1.275, 14.917], [9.375, 7.399, 7.491], [2.1, 6.208, 7.04], [9.219, 7.242, 5.873], [4.06, 9.236, 6.2], [2.875, 1.327, 7.245], [10.4, 0.069, 13.8], [3.12, 4.274, 8.465], [8.546, 5.795, 5.548], [8.506, 1.534, 10.556], [6.477, 8.796, 12.563], [1.636, 7.568, 6.267], [1.311, 7.269, 11.993], [5.764, 4.244, 8.44], [7.785, 2.838, 9.908], [3.136, 3.213, 11.477], [8.265, 1.59, 6.376], [4.234, 8.239, 9.178], [0.504, 6.799, 10.656], [4.345, 2.99, 10.386], [7.842, 0.088, 10.109], [0.289, 7.352, 5.34], [3.415, 0.221, 6.201], [9.692, 6.009, 11.195], [2.932, 8.896, 9.942], [9.588, 9.929, 8.204], [8.62, 4.092, 12.543], [3.082, 2.173, 12.767], [6.637, 2.851, 13.821], [7.849, 1.303, 7.955], [10.303, 8.498, 8.254], [2.657, 5.803, 8.514], [1.479, 5.973, 9.645], [7.112, 9.356, 7.572], [8.732, 4.411, 6.367], [4.313, 8.902, 7.751], [8.168, 8.371, 5.339], [1.066, 1.782, 9.573], [1.695, 2.946, 10.684], [10.464, 8.084, 9.811], [4.19, 2.051, 7.891], [7.878, 3.098, 5.874], [6.186, 2.105, 18.494], [2.85, 0.915, 16.777], [4.521, 3.314, 18.986], [1.019, 6.105, 19.097], [1.0, 4.448, 22.696], [2.838, 3.467, 17.164], [4.502, 4.449, 22.696], [1.001, 9.698, 22.697], [9.753, 2.039, 20.687], [4.587, 0.8, 19.035], [2.468, 7.404, 14.356], [8.002, 9.696, 22.696], [9.892, 7.323, 18.589], [2.587, 7.212, 18.588], [4.44, 4.762, 17.537], [4.503, 9.697, 22.696], [8.598, 4.575, 17.66], [6.252, 10.014, 20.877], [6.25, 2.041, 20.687], [9.753, 10.014, 20.876], [8.119, 6.069, 19.04], [0.921, 9.015, 15.69], [0.869, 8.526, 13.774], [2.751, 8.547, 22.267], [4.498, 7.257, 22.634], [5.486, 6.674, 16.809], [9.753, 3.297, 22.269], [2.923, 6.114, 16.903], [4.502, 5.882, 21.166], [8.004, 4.448, 22.697], [8.004, 7.256, 22.637], [4.503, 2.007, 22.644], [8.701, 6.96, 15.585], [2.752, 4.766, 20.878], [6.485, 4.205, 17.842], [9.854, 7.334, 14.116], [9.753, 4.761, 20.874], [6.252, 3.297, 22.27], [9.753, 8.546, 22.268], [7.899, 0.893, 19.071], [1.002, 7.255, 22.641], [4.503, 0.635, 21.171], [2.746, 7.293, 20.683], [8.434, 8.146, 17.422], [1.003, 2.006, 22.642], [9.042, 2.263, 14.524], [3.918, 7.379, 15.751], [1.53, 10.008, 17.168], [2.754, 2.045, 20.688], [4.384, 6.246, 19.081], [9.636, 1.696, 18.355], [2.752, 3.299, 22.271], [1.078, 0.917, 18.886], [10.098, 3.54, 18.384], [3.002, 2.013, 18.536], [6.253, 4.765, 20.878], [6.253, 7.29, 20.685], [6.632, 3.375, 15.702], [8.075, 2.572, 17.175], [0.956, 8.608, 18.538], [5.53, 1.914, 16.608], [8.003, 0.632, 21.169], [1.002, 5.884, 21.167], [9.898, 6.064, 17.045], [4.84, 4.241, 15.582], [8.002, 2.006, 22.639], [1.004, 0.634, 21.17], [3.282, 8.668, 17.233], [8.004, 5.881, 21.167], [9.755, 7.29, 20.685], [6.252, 8.547, 22.267], [2.753, 10.018, 20.879], [1.242, 1.253, 12.531], [6.46, 7.58, 18.425], [3.215, 6.522, 12.641], [2.112, 9.768, 12.631], [5.002, 6.946, 14.009], [4.439, 10.249, 11.58], [1.925, 0.641, 10.723], [7.959, 5.029, 15.739], [7.396, 6.356, 12.756], [3.34, 2.469, 15.211]]}, "run_times": ["melt and quench of 2 cells with the learned potential PET-MAD, 64 runs (154 atoms): 2,725 to 5,747 s each on 4 vCPUs (AMD EPYC, Intel Xeon).", "r²SCAN relaxation in VASP, 128 runs (154 atoms): 889 to 4,118 s each on 16 vCPUs (AMD EPYC, Intel Xeon).", "HSE06 single point in VASP, 4 runs (154 atoms): 1,072 to 1,148 s each on 16 vCPUs (AMD EPYC, Intel Xeon)."]}